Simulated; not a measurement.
{"formula": "La2YZrP4", "space_group": "P2/m", "property": "relaxed structure and formation energy", "method": {"name": "r²SCAN", "program": "dft", "known_error": "On compounds other than oxides and halides in our tests, it missed measured formation enthalpies by 0.06 eV per atom and volumes by 1.6% on average. Its competing phases and elements may have used any of our builds. Put on one zero, their energies agreed within 0.13 meV per atom in nine of ten, but about one magnetic run in fifty ended in another state."}, "notes": ["A learned potential took the relaxation's first steps, and DFT finished it. No distortion of lower symmetry was looked for, except any that an order of spins or orbitals brings, so the crystal may be unstable against one.", "The hull is built from a list of measured and predicted phases of these elements, in the same method. Most of those were relaxed by a learned potential and then loosely by DFT, which in a few left the potential's cell as it was.", "In our tests the cohesive energies of 22 transition metals missed by 0.4 eV per atom on average, and a compound carries its elements' errors in proportion.", "The states at the Fermi level are averaged over about 0.1 eV.", "A label such as La1 counts that element's sites, in the structure's order.", "Our list of phases has no other structure of this formula, so none was compared."], "structure": {"cell": {"a": 7.023, "b": 4.051, "c": 7.084, "beta": 109.15}, "sites": [["La", "1a", 0, 0, 0], ["La", "1e", 0.5, 0.5, 0], ["Y", "1f", 0, 0.5, 0.5], ["Zr", "1g", 0.5, 0, 0.5], ["P", "2m", 0.2524, 0, 0.7282], ["P", "2n", 0.2673, 0.5, 0.2766]], "relaxed_in": "r²SCAN", "before_relaxation": {"source": "a calculated one from the Alexandria database", "space_group": "P2/m", "cell": {"a": 7.012, "b": 4.044, "c": 7.067, "beta": 109.17}, "sites": [["La", "1a", 0, 0, 0], ["La", "1e", 0.5, 0.5, 0], ["Y", "1f", 0, 0.5, 0.5], ["Zr", "1g", 0.5, 0, 0.5], ["P", "2m", 0.2526, 0, 0.7292], ["P", "2n", 0.2668, 0.5, 0.2755]]}}, "values": {"formation_energy_eV_per_atom": -1.739, "energy_above_hull_meV_per_atom": 29, "cohesive_energy_eV_per_atom": 5.64, "band_gap_eV": 0.0, "states_at_fermi_level_per_eV_per_atom": 0.23, "unenhanced_sommerfeld_coefficient_mJ_per_K2_per_mol_of_atoms": 0.55, "density_g_per_cm3": 5.07, "volume_Å3_per_atom": 23.8, "magnetic_order": "none", "dimensions_of_bonding": 3, "is_polar": false, "nearest_neighbours_Å": {"Zr–P": 2.74, "Y–P": 2.82, "La–P": 2.93}, "neighbours": {"La1": "6 P at 3.01 Å [LaP₆ octahedron, angles 85 to 95°]", "La2": "6 P (2 at 2.93 and 4 at 2.94 Å) [LaP₆ octahedron, angles 84 to 96°]", "Y": "6 P at 2.82 Å [YP₆ octahedron, angles 85 to 95°]", "Zr": "6 P (2 at 2.74 and 4 at 2.75 Å) [ZrP₆ octahedron, angles 85 to 95°]", "P1": "1 Zr at 2.74 Å, 2 Y at 2.82 Å and 3 La (2 at 2.94 and 1 at 3.01 Å)", "P2": "2 Zr at 2.75 Å, 1 Y at 2.82 Å and 3 La (1 at 2.93 and 2 at 3.01 Å)"}, "lowest_mixture_of_other_formulas": [{"formula": "LaP", "space_group": "Fm-3m", "share_of_atoms": 0.5, "formation_energy_eV_per_atom": -1.823, "structure_is_from": "the Materials Project"}, {"formula": "YP", "space_group": "Fm-3m", "share_of_atoms": 0.25, "formation_energy_eV_per_atom": -1.872, "structure_is_from": "the Materials Project"}, {"formula": "ZrP", "space_group": "P6_3/mmc", "share_of_atoms": 0.25, "formation_energy_eV_per_atom": -1.557, "structure_is_from": "the Materials Project"}], "energy_above_that_mixture_meV_per_atom": 29}, "notes_on_the_results": {"notes": ["Through its 6 P, La1 shares edges with 6 La, 4 Y and 2 Zr, and corners with 6 Zr. Through its 6 P, La2 shares edges with 6 La, 2 Y and 4 Zr, and corners with 6 Y. Through its 6 P, Y shares edges with 6 La, 2 Y and 4 Zr, and corners with 6 La. Through its 6 P, Zr shares edges with 6 La, 4 Y and 2 Zr, and corners with 6 La.", "The formation energy is relative to double hcp La, hcp Y (ferromagnetic in r²SCAN, unlike the real metal; the moments lower that metal by about 40 meV per Y atom), ω-Zr (lower in r²SCAN than its usual form) and black P (measured enthalpies usually start from red P or else from white P, which lies higher).", "No lower state came from starting with parallel or opposed spins."]}, "run_times": {"relaxation_and_ground_state": ["The learned potential PET-MAD, first guess at the structure, which DFT may not use (8 atoms): 12 s on 4 vCPUs (AMD EPYC).", "r²SCAN single point, 9 runs (8 atoms): from 10 s (54 k-points, spin-polarised) to 21 s (168 k-points, spin-polarised, light settings) on 4 vCPUs (AMD EPYC), summing to 2.1 min.", "r²SCAN single point, 5 runs: from 10 s (8 atoms, 432 k-points) to 17 s (16 atoms, 100 k-points, spin-polarised, light settings) on 16 vCPUs (AMD EPYC), summing to 72 s.", "r²SCAN relaxation (8 atoms, 224 k-points, 4 steps): 13 s on 16 vCPUs (AMD EPYC).", "r²SCAN single point with band energies (8 atoms, 240 k-points, bands at 298 k-points): 12 s on 16 vCPUs (AMD EPYC).", "Together these used 35 vCPU-minutes."]}}